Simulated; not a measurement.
{"formula": "AgScO2", "space_group": "R-3m", "property": "spin–orbit splittings at the band edges", "method": {"name": "r²SCAN with spin–orbit coupling", "program": "dft", "known_error": "In our tests on 11 semiconductors with no atom heavier than tellurium, r²SCAN's split-off energies were typically 5% under the measured ones (in Carrier and Wei, arXiv:cond-mat/0403409), while its gaps are usually too narrow, and its spin splittings have had only one test against measurement (Sakano et al., arXiv:1205.3005)."}, "notes": ["The bands, and so the gap, were made self-consistent with spin–orbit coupling, with no atom moved.", "The crystal has an inversion, which with time reversal keeps every level twofold, so no band's spins are split.", "Coordinates of k are in the reciprocal axes of the conventional cell.", "The remaining notes are on the crystal's structure and ground state.", "r²SCAN puts Cu's and Ag's filled d levels too high, so such a compound's gap is typically 0.8 to 1.5 eV too narrow, and can close."], "values": {"r²SCAN_gap_without_the_coupling_eV": 2.52, "r²SCAN_gap_with_the_coupling_eV": 2.5, "valence_top_at": "zone-boundary point k = (0.5, 0, 0.5)", "conduction_bottom_at": "Γ", "valence_spin_splitting_meV": 0, "valence_spin_splitting_coefficient_α_eV_Å": 0, "conduction_spin_splitting_meV": 0, "conduction_spin_splitting_coefficient_α_eV_Å": 0}, "measured": ["Measured: optical gap 3.8 eV (powder, diffuse reflectance)."], "structure": {"cell": {"a": 3.204, "c": 18.604}, "sites": [["Ag", "3a", 0, 0, 0], ["Sc", "3b", 0, 0, 0.5], ["O", "6c", 0, 0, 0.1116]], "relaxed_in": "r²SCAN", "starting_structure": "a calculated one from the Materials Project"}, "ground_state": {"method": "r²SCAN", "program": "dft", "energy_above_hull_meV_per_atom": 0, "magnetic_order": "none"}, "notes_on_the_results": {"notes": ["Without the coupling, neither edge is a threefold level that lies clear of the other bands, so no split-off energy is given."]}, "run_times": {"this_property": ["r²SCAN+SOC single point with band energies (4 atoms, 196 k-points, with a search for the band edges): 32 s on 4 vCPUs (AMD EPYC)."]}}